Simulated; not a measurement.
{"formula": "NiRhF4", "space_group": "P-1", "property": "Bader charges", "method": {"name": "r²SCAN+U (U = 2.4 eV on Ni), with Bader's analysis of the density", "program": "our DFT code", "known_error": "In our tests on over 100 crystals, our DFT code's and VASP's mean charges of an element differed by 0.01 e in the median, and by about 0.3 e at most, in perchlorates, where our DFT code's match a calculation with all the electrons."}, "notes": ["Sites are numbered by element in the order of the structure's list, and are given only where an element's atoms differ by 0.05 e or more.", "A Bader charge is not an oxidation state: in a salt it's usually smaller, and in an alloy it also counts how the atoms share the space.", "Our own script averages the atoms' charges, and gives any maximum of the density on a bond between two like atoms of a non-metal or metalloid to those atoms.", "The remaining notes are on the crystal's structure and ground state.", "In our tests on five chlorides and bromides, the gap in r²SCAN with a U was up to 1.5 eV too narrow. We have tested no fluoride, whose gap may be several eV too narrow.", "r²SCAN+U can choose the wrong magnetic order, or give one to a crystal that really has none."], "caution": "The crystal's structure or ground state is in some doubt; see the notes after the results.", "values": {"mean_charges_e": {"Ni": 1.51, "Rh": 1.23, "F": -0.68}, "charges_of_unlike_sites_e": {"F1": -0.66, "F2": -0.73, "F3": -0.7, "F4": -0.65}, "mean_basin_volumes_Å3": {"Ni": 9.0, "Rh": 14.2, "F": 11.6}}, "structure": {"cell": {"a": 4.379, "b": 5.163, "c": 6.696, "alpha": 75.42, "beta": 72.5, "gamma": 89.64}, "sites": [["Ni", "2i", 0.051, 0.3004, 0.3698], ["Rh", "2i", 0.3593, 0.1191, 0.865], ["F", "2i", 0.03, 0.8035, 0.8945], ["F", "2i", 0.1827, 0.376, 0.6098], ["F", "2i", 0.2941, 0.9647, 0.3862], ["F", "2i", 0.401, 0.5475, 0.1709]], "relaxed_in": "r²SCAN+U (U = 2.4 eV on Ni)", "starting_structure": "a calculated one from the Alexandria database"}, "ground_state": {"method": "r²SCAN+U", "program": "our DFT code", "energy_above_hull_meV_per_atom": 149, "magnetic_order": "antiferromagnetic", "kind_of_order_is_decided_in_this_method": false}, "notes_on_the_results": {"notes": ["The remaining notes are on the crystal's structure and ground state.", "The crystal's relaxation began in space group C2/c with 12 atoms in the primitive cell, and didn't keep that symmetry.", "Against the structure on which the magnetic orders were first compared, the lowest one's relaxation strains the crystal by up to 8.1% and shifts atoms by up to 0.37 Å."]}, "run_times": {"this_property": ["Our DFT code, r²SCAN+U single point with Bader charges (24 atoms, 144 k-points, spin-polarised): 1.8 min on 16 vCPUs (AMD EPYC)."]}}